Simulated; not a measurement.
{"formula": "Na3Ga(SO4)3", "space_group": "R-3", "property": "refractive index and optical absorption", "method": {"name": "r²SCAN by independent particles, moved to HSE06's gap, without excitons, local fields, phonons or spin–orbit coupling", "program": "dft", "known_error": "In our tests on 54 crystals with direct gaps over 1.2 eV, it missed the refractive index measured below the gap by 3% on average, while Abbe numbers were about a quarter too high, and absorption near the edge was often only half the measured."}, "notes": ["The onsets share the error of HSE06's gap. In our tests on 19 crystals other than halides to which it gave over 6 eV, HSE06 missed the measured gap, mostly an edge of absorption, by 0.65 eV on average, and was usually too narrow.", "The remaining notes are on the crystal's structure and ground state.", "The gap in r²SCAN is typically 20 to 30% too narrow, by our tests."], "structure": {"cell": {"a": 13.329, "c": 9.012}, "sites": [["Na", "18f", 0.0262, 0.4414, 0.3235], ["Ga", "3a", 0, 0, 0], ["Ga", "3b", 0, 0, 0.5], ["S", "18f", 0.0216, 0.1839, 0.2416], ["O", "18f", 0.019, 0.8856, 0.6166], ["O", "18f", 0.0301, 0.7416, 0.7584], ["O", "18f", 0.0359, 0.8986, 0.8846], ["O", "18f", 0.0889, 0.5688, 0.8944]], "relaxed_in": "r²SCAN", "starting_structure": "a guess, made by putting other elements into another crystal's structure, and relaxing or resizing it with learned potentials"}, "values": {"refractive_index_at_long_wavelengths": 1.57, "electronic_permittivity": 2.47, "refractive_index_at_589_nm": 1.58, "refractive_index_at_589_nm_by_polarisation": {"across c": 1.59, "along c": 1.57}, "birefringence_at_long_wavelengths": 0.015, "birefringence_at_589_nm": 0.016, "abbe_number": 80, "onset_of_direct_absorption_at_1_per_μm_eV": 7.47, "onset_above_band_gap_eV": 0.51, "onset_of_direct_absorption_at_10_per_μm_eV": 7.94, "direct_absorption_at_589_nm_per_μm": 0, "efficiency_of_an_ideal_solar_cell_0.5_μm_thick_by_direct_absorption_percent": 0.0}, "ground_state": {"method": "r²SCAN", "program": "dft", "energy_above_hull_meV_per_atom": 0, "magnetic_order": "none"}, "notes_on_the_results": {"notes": ["Every transition is moved up by 1.24 eV, which makes the least direct gap 7.03 eV, as in HSE06. The band gap in HSE06 is 6.96 eV, and without phonons nothing is absorbed between the two.", "The transition across r²SCAN's least direct gap, at Γ, is forbidden or nearly so: its Kane energy 2|p|²/m is under 0.01 eV. The first transition at that point whose mean Kane energy is 1 eV or more lies 1.57 eV higher.", "Direct absorption that is under 1 per μm, but can still matter in a thick piece, begins at the least direct gap of 7.03 eV.", "Some polarisation reaches 1 per μm at 7.45 eV, and at 7.63 eV all of them do, a spread of 0.18 eV. By axis, it is first reached at 7.45 eV across c and 7.63 eV along c.", "Up to 14 eV, the mean ε₂, smoothed by 0.1 eV, has peaks of 0.35 at 7.9 eV, 1.2 at 9.6 eV and 3.7 at 11.5 eV."]}, "run_times": {"this_property": ["HSE06 single point with band energies (38 atoms, 3×3×3 k-mesh, bands at 3 k-points): 95 s on 16 vCPUs (Intel Xeon).", "r²SCAN single point with independent-particle optics (38 atoms, 54 k-points, 241 bands, k·p interpolation between the k-points): 47 s on 16 vCPUs (Intel Xeon).", "r²SCAN single point with independent-particle optics (38 atoms, 54 k-points, 1 k-point for the optics, 73 empty bands): 18 s on 16 vCPUs (Intel Xeon).", "Together these used 43 vCPU-minutes."]}}